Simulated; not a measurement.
{"formula": "SF6", "space_group": "C2/m", "property": "spin–orbit splittings at the band edges", "method": {"name": "r²SCAN with spin–orbit coupling", "program": "dft", "known_error": "In our tests on 11 semiconductors with no atom heavier than tellurium, r²SCAN's split-off energies were typically 5% under the measured ones (in Carrier and Wei, arXiv:cond-mat/0403409), while its gaps are usually too narrow, and its spin splittings have had only one test against measurement (Sakano et al., arXiv:1205.3005)."}, "notes": ["The bands, and so the gap, were made self-consistent with spin–orbit coupling, with no atom moved.", "The crystal has an inversion, which with time reversal keeps every level twofold, so no band's spins are split.", "Coordinates of k are in the reciprocal axes of the conventional cell.", "The remaining notes are on the crystal's structure and ground state.", "In a crystal of molecules, the gap in r²SCAN+rVV10 was typically 35 to 45% narrower than by G₀W₀ in our tests."], "values": {"r²SCAN_gap_without_the_coupling_eV": 7.43, "r²SCAN_gap_with_the_coupling_eV": 7.43, "valence_top_at": "zone-boundary point k = (1, 0, 0)", "conduction_bottom_at": "Γ", "valence_spin_splitting_meV": 0, "valence_spin_splitting_coefficient_α_eV_Å": 0, "conduction_spin_splitting_meV": 0, "conduction_spin_splitting_coefficient_α_eV_Å": 0}, "structure": {"cell": {"a": 13.445, "b": 7.991, "c": 4.643, "beta": 95.78}, "sites": [["S", "2a", 0, 0, 0], ["S", "4i", 0.3319, 0, 0.42], ["F", "4i", 0.0705, 0, 0.2917], ["F", "4i", 0.2533, 0, 0.6493], ["F", "4i", 0.4104, 0, 0.1906], ["F", "8j", 0.0666, 0.1393, 0.876], ["F", "8j", 0.1063, 0.3607, 0.4019], ["F", "8j", 0.23, 0.3607, 0.7584]], "relaxed_in": "r²SCAN+rVV10", "starting_structure": "a measured one from the Crystallography Open Database"}, "ground_state": {"method": "r²SCAN+rVV10", "program": "dft", "energy_above_hull_meV_per_atom": 0, "magnetic_order": "none"}, "notes_on_the_results": {"notes": ["Without the coupling, neither edge is a threefold level that lies clear of the other bands, so no split-off energy is given.", "The remaining notes are on the crystal's structure and ground state.", "Its volume ends 7% smaller than in the measured structure from which it began. The calculation leaves out thermal and zero-point expansion."]}, "run_times": {"this_property": ["r²SCAN single point (21 atoms, 36 k-points): 7 s on 4 vCPUs (Intel Xeon).", "r²SCAN single point (21 atoms, 144 k-points): 12 s on 16 vCPUs (Intel Xeon).", "r²SCAN single point with band energies (21 atoms, 36 k-points, bands at 92 k-points): 10 s on 16 vCPUs (Intel Xeon).", "r²SCAN single point with band energies (21 atoms, 36 k-points, bands at 30 k-points): 13 s on 4 vCPUs (Intel Xeon).", "r²SCAN+SOC single point with band energies (21 atoms, 36 k-points, with a search for the band edges): 6.0 min on 16 vCPUs (AMD EPYC).", "Together these used 1.7 vCPU-hours."]}}